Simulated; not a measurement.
{"formula": "AgZn2GaSe4", "space_group": "I-42m", "property": "point defect", "of": {"defect": "Li on Zn's site"}, "method": {"name": "HSE06 supercell at one k-point, with the atoms held where r²SCAN left them after a search in PBEsol, and corrected for its size", "program": "VASP 6.6.1, with our DFT code for the band gap and the permittivities, and pydefect 0.10.1 for the correction", "known_error": "Only two deep acceptors' levels were checked, which were 0.06 and 0.13 eV deeper than measured."}, "notes": ["Charges from +1 to −1 were calculated, in a supercell of 48 atoms whose images lie 10.8 Å apart. There, at one mean-value k-point, away from Γ, VASP relaxed eight defect structures with PBEsol, and then, with r²SCAN, the best at each charge that the defect held. A relaxation stops, often at its first step in the second functional, once it is predicted to gain under 4 meV more in the first or 8 meV in the second, and that gain is counted. One that runs out of steps may have up to 50 meV left. The size correction (after Kumagai and Oba) uses a static permittivity of 10.0 to 10.1 by axis.", "Only the nearest neighbours are listed, so longer bonds may be left out.", "The remaining notes are on the crystal's structure and ground state.", "r²SCAN puts Cu's and Ag's filled d levels too high, so such a compound's gap is typically 0.6 to 1.1 eV too narrow, and can close."], "caution": "Some of these results are doubtful; see the notes after them.", "values": {"host_band_gap_eV": 1.84, "stable_charges": [0, -1], "transition_levels": [{"charges": "0/-1", "above_valence_band_eV": null, "below_conduction_band_eV": null}]}, "structure": {"cell": {"a": 5.823, "c": 11.212}, "sites": [["Ag", "2a", 0, 0, 0], ["Zn", "4d", 0, 0.5, 0.25], ["Ga", "2b", 0, 0, 0.5], ["Se", "8i", 0.2346, 0.2346, 0.3707]], "relaxed_in": "r²SCAN", "starting_structure": "a calculated one from the Materials Project"}, "ground_state": {"method": "r²SCAN", "program": "our DFT code", "energy_above_hull_meV_per_atom": 9, "magnetic_order": "none"}, "notes_on_the_results": {"notes": ["VASP then ran HSE06 on two of the defect's structures and on the perfect cell, with the atoms held. Those are the states that were stable in r²SCAN or might become so, and the hybrid hasn't tested any other charge. The valence-band top is the perfect cell's highest level, moved by r²SCAN's step from its k-point to the true top, and the gap of 1.8 eV is HSE06's by our DFT code.", "A carrier is widely spread in the hybrid. In so small a cell its exchange with itself and the size correction then make its level too deep, so that isn't settled. In our tests such acceptors came out 0.15 to 0.35 eV deeper than measured.", "As the Fermi level rises through the gap, the defect's charge goes from 0 to −1. (0/−1) isn't settled, and came out 0.20 eV above the valence-band top and 1.64 eV below the conduction-band bottom. No positive state was found to be stable in the gap.", "Counting from the valence-band top, the study from r²SCAN's energies, in the same gap, has (0/−1) shallow, about 0.064 eV from the valence-band top by a hydrogen-like model.", "At a charge of −1, it has 4 Se at 2.48 to 2.51 Å, where Zn had 4 Se at 2.47 Å. At a charge of 0, with one unpaired electron, it has 4 Se at 2.51 Å, where Zn had 4 Se at 2.47 Å.", "At a charge of 0 a carrier has a wide orbital, which in so small a cell gains up to 0.11 eV too much by exchange with itself, so it may be bound that much less.", "The remaining notes are on the crystal's structure and ground state.", "Learned potentials relaxed some other structures of this formula and put them higher, and DFT didn't calculate them, so one may still be lower."]}, "run_times": {"this_property": ["Our DFT code, r²SCAN single point (8 atoms, 75 k-points): 5 s on 4 vCPUs (Intel Xeon 6975P-C).", "Our DFT code, HSE06 single point (8 atoms, 75 k-points): 35 s on 16 vCPUs (AMD EPYC).", "Our DFT code, r²SCAN single point with band energies (8 atoms, 5×5×5 k-mesh, bands at 4 k-points): 9 s on 4 vCPUs (AMD EPYC).", "Our DFT code, r²SCAN DFPT Γ-point phonons, permittivity and Born charges with their ground state (8 atoms, 147 k-points, 8×8×8 k-mesh for the density and further k-points of its own for the field's response): 74 s on 16 vCPUs (AMD EPYC).", "pydefect, finite-size charge corrections, 8 runs: 2 s each on 4 vCPUs, summing to 16 s.", "Its runs, timed or not, include those on the perfect crystal, and the semilocal search for the defect's structures."]}}